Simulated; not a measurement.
{"formula": "LaMg6Ag6", "space_group": "Immm", "property": "orbital make-up of the electronic states", "method": {"name": "r²SCAN, with Löwdin's projections of the states", "program": "our DFT code", "known_error": "In our tests on 61 crystals, our DFT code and VASP agreed within 0.05 eV on a centre and 1 point on a share nine times in ten, but another choice of orbitals often changes a share by 10 to 60% of itself, and typically moves a centre by 0.1 eV, or by 0.3 for an early metal's d and 0.7 for a metal's p."}, "notes": ["Our DFT code projects the states on free atoms' orbitals, made orthogonal by Löwdin's method, and our own script averages over energy, so counts and shares are approximate.", "A shell's centre is the mean energy of the middle 80% of its filled states, over all its element's atoms, and its marks are the means around their 10% and 90% points. Its count includes its share of the bonds, so a formally empty shell has one too.", "Energies are from the Fermi level, and states are counted down to −12 eV, or −17 for La 5d. A shell may have gaps between its marks, so its centre is a mean and needn't be a level. Weight in a distant band can pull a mark far out, and the centre too.", "Densities of states are of both spins, and are converged to about 5%, except beside narrow peaks and in dips. Those at the Fermi level are averaged over about 0.1 eV, so beside a steep edge they take in its tail.", "The d shell of La is wide enough to take in part of the neighbours' states, so its weight in the filled states and at the Fermi level can be too high.", "The f shell of La is empty in the free atom, so its count is mixed in from other states, and its weight in the filled states and at the Fermi level depends much on the projection."], "caution": "Some of these results are doubtful; see the notes after them.", "values": {"filled_shells": {"La 5d": {"electrons_per_atom": 2.9, "centre_eV": -1.49, "lower_mark_eV": -5.0, "upper_mark_eV": -0.1}, "La 4f": {"electrons_per_atom": 0.1, "centre_eV": -1.57, "lower_mark_eV": -5.1, "upper_mark_eV": -0.1}, "Ag 4d": {"electrons_per_atom": 9.9, "centre_eV": -5.08, "lower_mark_eV": -6.0, "upper_mark_eV": -4.1}}, "states_at_the_fermi_level_per_eV_per_atom": 0.52, "mean_states_per_eV_per_atom_in_ranges_from_the_fermi_level": {"−1.5 to 0 eV": 0.4, "−0.3 to 0 eV": 0.49, "0 to 0.3 eV": 0.51, "0 to 1.5 eV": 0.4}, "shares_at_the_fermi_level_percent": {"La 5d": 33, "Ag 4d": 4, "La 4f": 2, "the rest": 61}, "states_at_the_fermi_level_per_eV_per_atom_of_its_element": {"La 5d": 2.27, "La 4f": 0.1, "Ag 4d": 0.05}}, "structure": {"cell": {"a": 5.54, "b": 9.617, "c": 9.974}, "sites": [["La", "2a", 0, 0, 0], ["Mg", "4g", 0, 0.345, 0], ["Mg", "4i", 0, 0, 0.3495], ["Mg", "4j", 0.5, 0, 0.1995], ["Ag", "4h", 0, 0.2774, 0.5], ["Ag", "8k", 0.25, 0.25, 0.25]], "relaxed_in": "r²SCAN", "starting_structure": "a calculated one from the Alexandria database"}, "ground_state": {"method": "r²SCAN", "program": "our DFT code", "energy_above_hull_meV_per_atom": 48, "magnetic_order": "none"}, "notes_on_the_results": {"notes": ["Within 1.5 eV of the Fermi level the density of states, per eV and atom and averaged over about 0.1 eV, is highest (0.56) at +0.30 eV. Within 1.5 eV of the Fermi level it is lowest (0.29) at −1.40 eV.", "The rest of the states lies in shells that aren't named, such as most elements' outer s, or in no orbital, as between the atoms. At the Fermi level it is so large that the named shells are a poor description. Most metals' empty p shells aren't projected on, so their neighbours' counts and shares take in part of that weight."]}, "run_times": {"this_property": ["Our DFT code, r²SCAN single point with density of states (13 atoms, 8×8×8 k-mesh, 14×14×14 k-mesh for the density of states): 1.9 min on 16 vCPUs (Intel Xeon)."]}}